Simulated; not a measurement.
{"formula": "CaMg2As2", "space_group": "P-3m1", "property": "point defect", "of": {"defect": "C on As's site"}, "method": {"name": "r²SCAN supercell at one k-point, searched from several starting structures in PBEsol, corrected for its size, and set against HSE06's band edges", "program": "VASP 6.6.1, with our DFT code for the band edges and the permittivity, and pydefect 0.10.1 for the correction", "known_error": "Twenty-four acceptors' levels were 0.26 eV from measured ones on average, and mostly too deep, and localised holes were up to 0.8 eV too deep; formation energies were 0.5 eV off for Schottky and Frenkel pairs, nearly all in halides, and a like calculation of neutral oxygen vacancies was 0.8 eV off."}, "notes": ["Charges from +1 to −1 were calculated, in a supercell of 50 atoms whose images lie 10.4 Å apart. There, at one mean-value k-point, away from Γ, VASP relaxed eleven defect structures with PBEsol, and then, with r²SCAN, the best at each charge that the defect held. A relaxation stops, often at its first step in the second functional, once it is predicted to gain under 4 meV more in the first or 8 meV in the second, and that gain is counted. One that runs out of steps may have up to 50 meV left. The size correction (after Kumagai and Oba) uses a static permittivity of 13.2 to 15.6 by axis.", "Only the nearest neighbours are listed, so longer bonds may be left out.", "The remaining notes are on the crystal's structure and ground state.", "The gap in r²SCAN is typically 20 to 30% too narrow, by our tests."], "caution": "Some of these results are doubtful; see the notes after them.", "structure": {"cell": {"a": 4.347, "c": 7.117}, "sites": [["Ca", "1a", 0, 0, 0], ["Mg", "2d", "1/3", "2/3", 0.3662], ["As", "2d", "1/3", "2/3", 0.7492]], "relaxed_in": "r²SCAN", "starting_structure": "a measured one from the Crystallography Open Database"}, "values": {"host_band_gap_eV": 1.91, "stable_charges": [0, -1], "further_charges_may_be_stable": true, "transition_levels": [{"charges": "0/-1", "above_valence_band_eV": 0.34, "below_conduction_band_eV": 1.56}], "formation_energy_with_fermi_level_at_valence_band_top_eV": {"0": 2.24, "-1": 2.59}, "formation_energy_with_fermi_level_in_mid_gap_eV": 1.63, "growth_for_these_energies": {"favours_the_defect": "most", "chemical_potentials_from_elements_at_0_K_eV": {"C": 0.0, "As": -2.49}, "in_equilibrium_with": ["elemental C", "elemental Mg", "solid Ca₂C₃ from our own calculations"]}, "unpaired_electrons": {"0": 1, "-1": 0}}, "ground_state": {"method": "r²SCAN", "program": "our DFT code", "energy_above_hull_meV_per_atom": 0, "magnetic_order": "none"}, "notes_on_the_results": {"notes": ["Aligned by the mean electrostatic potential, HSE06's valence-band top lies 0.21 eV below r²SCAN's, and its conduction-band bottom 0.04 eV above r²SCAN's, whose gap is 1.66 eV with the supercell's settings. Unless it is said below, a deep level stays put while those edges move, so its depth changes by that edge's shift.", "At the level (0/−1) the hole is localised on a single C (one with 3 Ca and 4 Mg neighbours), though it is at the point of spreading. Its energy is taken from the orbital that it empties, in the distorted cell with that orbital filled, since r²SCAN would spread it out, and moves with the valence-band top from r²SCAN to HSE06. In our tests holes that spread this far over their neighbours came out 0.2 to 0.3 eV too deep in a cell of the usual size. So this acceptor may really be shallow. It isn't known whether the defect can turn positive, since no starting structure put a second hole into the first one's distortion.", "At a charge of −1, it has 4 Mg at 2.24 to 2.45 Å and 3 Ca at 2.98 Å, where As had 4 Mg at 2.64 to 2.73 Å and 3 Ca at 3.08 Å. At a charge of 0 the defect has the localised hole. 40% of its orbital is on one C, with 10% on one As nearby. The C's 4 bonds to Mg, of 2.24 to 2.45 Å, lengthen by between 0.00 and 0.03 Å, and its 3 bonds to Ca, of 2.98 Å, lengthen by between 0.15 and 0.27 Å.", "The following capture's numbers are only for information, and aren't settled, since the carrier is loosely trapped, and in GaN such a one's emission came out 0.8 eV too low. At a charge of 0 the defect can capture an electron from the conduction-band bottom, which frees 1.56 eV. The atoms then move, by 2.2 amu^½ Å in mass-weighted distance, and give 0.34 eV to phonons, so the emission peaks at 1.22 eV. Of that relaxation, 0.12 eV is the correction for the cell's size, mostly for the ions' polarisation beyond it. The motion and its forces are only those within the cell. By the forces that set off that motion, the phonons' mean energy is 33 meV, and so the Huang–Rhys factor is 10. That makes the band 0.25 eV wide at half its height in the cold, and 0.33 eV at 300 K. The two states' parabolas cross 1.1 eV up, which is the classical barrier to capture without light. Any error in HSE06's gap passes into these energies.", "With the Fermi level at the valence-band top, the formation energy is 4.40 eV at a charge of +1. By these runs that charge is never stable, and in a larger cell the defect may not keep it."]}, "run_times": {"this_property": ["Our DFT code, r²SCAN single point (5 atoms, 108 k-points): 4 s on 4 vCPUs (AMD EPYC).", "Our DFT code, HSE06 single point with band energies (5 atoms, 108 k-points, bands at 2 k-points): 23 s on 16 vCPUs (AMD EPYC).", "Our DFT code, r²SCAN single point with band energies (5 atoms, 196 k-points, bands at 4 k-points): 5 s on 4 vCPUs (AMD EPYC).", "Our DFT code, r²SCAN DFPT Γ-point phonons, permittivity and Born charges with their ground state (5 atoms, 144 k-points, 405-point k-mesh for the density and further k-points of its own for the field's response): 19 s on 16 vCPUs (AMD EPYC).", "pydefect, finite-size charge corrections, 13 runs: 2 to 3 s each on 4 vCPUs (AMD EPYC), summing to 28 s.", "Its runs, timed or not, include those on the perfect crystal, and any on an element, but not those behind its hull of competing phases."]}}